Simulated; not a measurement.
{"material": "amorphous Zn₅₂Ge₂₉In₁₉ oxide", "family": "amorphous oxide semiconductors", "design": {"base": "Zn", "second": "In", "second_percent": 19, "third": "Ge", "third_percent": 29, "fourth": null, "fourth_percent": 0}, "nominal_atomic_percent": {"Ge": 12.16, "In": 7.97, "O": 58.07, "Zn": 21.8}, "method": "One cell of this glass, which learned potentials quenched from the melt and DFT then relaxed. One cell's values scatter about the glass's. Springs kept the hot anions from pairing. So fast a quench leaves more disorder than a real glass has, and the composition may really crystallise or unmix. VASP then calculated the cells in r²SCAN+rVV10 at one k-point, without spin. A cell counts as relaxed if no force is over 0.15 eV/Å. A learned potential proposes how the ions follow a strain or a field, and directions in which it slides are pinned. That can leave one cell's modulus a fifth too high. The moduli are Voigt's averages, an upper bound. Neighbours are counted within 1.32 times the cation's usual distance to its three nearest anions, and their means are over the cations. The mean bond length averages each kind of bond's median. The formation energy is from the elements' crystals and molecules, whose runs had their own cutoff and k-meshes, with no correction. The electrons' responses are plain r²SCAN's. The spectrum is of independent electrons on a finer mesh, with the empty bands raised by HSE06's shift. Tauc's line is fitted where α is 30,000 to 200,000 per cm, and no gap is given where it ends well below the cells' lowest transitions. The index is at 633 nm, from ε∞ in a finite field, with that spectrum's dispersion.", "check_against_measurements": {"summary": "Against measurements on dense films and bulk glasses of oxides and oxynitrides, this method's mean error, and its root-mean-square error in a change, were: density 1% low and 5% (45 cases); Young's modulus 18% low and 21% (29 cases); index 1% high and 3% (34 cases); dielectric constant κ 3% low and 37% (76 cases); Tauc gap 13% low and 23% (31 cases, and 1 with no value). Over amorphous materials of all sorts, they were 1% high and 2% for 50 bond lengths, and 1% high and 13% for 53 coordination numbers. No formation energy or thermal conductivity was compared.", "properties": {"density": {"bar": "met", "least_change_taken_as_resolved": "12%"}, "Young's modulus": {"bar": "missed, with an error in a change of 21% (23% among films), against a bar of 11% and 64% for predicting no change", "least_change_taken_as_resolved": "26%"}, "refractive index": {"bar": "missed, with an error in a change of 4.1% among films, against a bar of 3.5% and 19% for predicting no change", "least_change_taken_as_resolved": "7%"}, "dielectric constant κ": {"bar": "missed, with an error in a change of 37% (45% among films), against a bar of 15% and 90% for predicting no change", "least_change_taken_as_resolved": "57%"}, "mean bond length": {"bar": "missed, with an error in a change of 2.7% among films, against a bar of 2% and 22% for predicting no change", "least_change_taken_as_resolved": "4%"}, "mean coordination number": {"bar": "missed, with an error in a change of 13% (15% among films), against a bar of 10% and 69% for predicting no change", "least_change_taken_as_resolved": "17%"}}}, "atoms_in_the_cell": {"Ge": 12, "In": 8, "O": 57, "Zn": 21}, "density_g_per_cm3": 5.508, "youngs_modulus_gpa": 88.44, "mean_coordination": 4.683, "mean_bond_length_angstrom": 1.988, "formation_energy_ev_per_atom": -1.683, "bulk_modulus_gpa": 91.387, "shear_modulus_gpa": 33.032, "failures": [], "structure_from_the_learned_potential": {"cubic_cell_side_angstrom": 10.73, "positions_angstrom": {"Ge": [[5.843, 9.907, 5.74], [6.585, 7.075, 8.665], [2.749, 10.033, 4.89], [9.791, 5.116, 0.128], [9.406, 3.931, 5.156], [1.585, 3.07, 7.973], [5.904, 2.02, 8.46], [6.535, 7.127, 4.108], [5.631, 9.821, 9.316], [10.245, 9.934, 4.783], [6.435, 0.333, 2.628], [4.173, 5.029, 4.528]], "In": [[8.803, 10.356, 0.411], [0.68, 7.977, 0.187], [8.24, 1.099, 5.779], [9.793, 5.879, 8.05], [9.444, 1.987, 2.381], [6.706, 4.28, 6.641], [9.286, 2.222, 9.236], [3.834, 7.499, 10.276]], "O": [[3.4, 5.589, 5.991], [4.244, 10.575, 5.938], [9.643, 0.083, 9.22], [10.545, 8.431, 4.0], [7.162, 1.94, 2.573], [2.905, 1.085, 4.274], [0.234, 3.971, 0.784], [9.63, 8.535, 0.905], [5.81, 5.657, 7.897], [10.017, 2.45, 5.902], [5.747, 8.149, 5.408], [8.661, 5.068, 6.377], [3.173, 6.9, 8.366], [4.797, 0.605, 2.086], [7.5, 3.02, 5.218], [9.026, 3.896, 3.386], [0.225, 7.103, 6.801], [4.911, 0.582, 8.706], [5.526, 2.755, 10.022], [0.092, 5.09, 4.843], [2.207, 2.492, 6.471], [5.934, 5.517, 4.802], [9.359, 0.505, 3.975], [1.302, 9.118, 9.281], [2.475, 0.662, 0.33], [5.878, 7.301, 2.554], [7.579, 2.304, 7.961], [8.974, 4.401, 9.435], [6.033, 6.899, 10.3], [6.88, 10.593, 6.948], [2.546, 8.162, 1.038], [0.758, 4.562, 7.667], [8.228, 7.422, 8.217], [2.895, 3.455, 9.125], [3.393, 5.716, 3.144], [1.054, 10.608, 5.329], [5.513, 8.448, 8.109], [7.361, 9.912, 1.811], [0.072, 6.247, 9.924], [6.566, 0.041, 4.388], [2.956, 9.192, 3.363], [7.312, 9.857, 9.604], [0.727, 2.661, 3.136], [8.441, 2.077, 0.379], [3.182, 3.114, 1.382], [4.594, 9.386, 10.615], [3.536, 5.484, 10.709], [0.614, 2.025, 8.96], [2.625, 8.572, 6.008], [10.566, 0.662, 1.168], [0.618, 6.476, 2.249], [8.713, 5.838, 1.262], [5.126, 2.908, 7.149], [9.284, 9.936, 6.257], [6.166, 4.446, 1.804], [8.265, 7.07, 4.101], [4.521, 3.324, 4.324]], "Zn": [[3.968, 1.956, 5.824], [6.802, 2.952, 0.738], [9.533, 7.412, 2.457], [2.22, 7.422, 2.871], [9.902, 6.962, 5.172], [4.064, 7.466, 6.706], [4.288, 4.798, 1.607], [0.893, 0.202, 9.835], [1.454, 1.684, 1.621], [3.933, 5.086, 8.689], [1.534, 8.347, 7.603], [2.004, 4.325, 0.125], [6.842, 6.285, 1.22], [3.809, 2.084, 2.911], [8.583, 9.581, 8.06], [6.91, 3.71, 3.464], [1.473, 5.604, 6.187], [1.062, 1.904, 4.937], [0.41, 4.641, 2.858], [3.744, 2.004, 10.49], [3.41, 9.972, 1.468]]}}, "structure_relaxed_by_dft": {"cubic_cell_side_angstrom": 10.71, "positions_angstrom": {"Ge": [[5.819, 9.901, 5.76], [6.565, 7.074, 8.655], [2.736, 10.005, 4.885], [9.755, 5.092, 0.134], [9.391, 3.933, 5.151], [1.592, 3.062, 7.945], [5.905, 2.015, 8.433], [6.522, 7.127, 4.1], [5.609, 9.82, 9.305], [10.22, 9.915, 4.784], [6.427, 0.333, 2.636], [4.166, 5.007, 4.51]], "In": [[8.788, 10.335, 0.416], [0.672, 7.946, 0.212], [8.227, 1.114, 5.799], [9.782, 5.874, 8.039], [9.428, 1.985, 2.386], [6.701, 4.292, 6.626], [9.289, 2.207, 9.214], [3.782, 7.502, 10.232]], "O": [[3.405, 5.558, 5.983], [4.211, 10.562, 5.962], [9.648, 0.066, 9.202], [10.54, 8.425, 3.973], [7.161, 1.941, 2.575], [2.891, 1.07, 4.247], [0.22, 3.934, 0.774], [9.569, 8.484, 0.862], [5.787, 5.671, 7.865], [10.006, 2.459, 5.93], [5.738, 8.138, 5.412], [8.648, 5.09, 6.363], [3.155, 6.882, 8.324], [4.8, 0.615, 2.057], [7.502, 3.031, 5.209], [9.02, 3.901, 3.374], [0.222, 7.098, 6.788], [4.868, 0.602, 8.706], [5.537, 2.768, 9.993], [0.11, 5.083, 4.832], [2.211, 2.496, 6.435], [5.927, 5.51, 4.784], [9.344, 0.53, 3.995], [1.343, 9.069, 9.281], [2.476, 0.65, 0.316], [5.846, 7.311, 2.55], [7.587, 2.296, 7.936], [8.945, 4.386, 9.407], [5.996, 6.889, 10.284], [6.845, 10.612, 6.967], [2.537, 8.143, 1.049], [0.763, 4.56, 7.66], [8.215, 7.422, 8.213], [2.908, 3.434, 9.097], [3.362, 5.69, 3.135], [1.049, 10.583, 5.359], [5.497, 8.452, 8.09], [7.378, 9.88, 1.852], [0.072, 6.219, 9.915], [6.531, 0.062, 4.404], [2.975, 9.164, 3.359], [7.292, 9.879, 9.6], [0.727, 2.655, 3.129], [8.437, 2.057, 0.373], [3.157, 3.106, 1.36], [4.585, 9.364, 10.606], [3.506, 5.486, 10.671], [0.631, 2.011, 8.94], [2.623, 8.524, 5.975], [10.546, 0.627, 1.208], [0.604, 6.466, 2.227], [8.67, 5.809, 1.27], [5.128, 2.911, 7.121], [9.23, 9.895, 6.242], [6.139, 4.443, 1.804], [8.254, 7.064, 4.089], [4.536, 3.302, 4.302]], "Zn": [[3.97, 1.944, 5.803], [6.802, 2.954, 0.738], [9.485, 7.41, 2.452], [2.216, 7.401, 2.875], [9.903, 6.952, 5.148], [4.078, 7.437, 6.672], [4.263, 4.794, 1.583], [0.916, 0.179, 9.796], [1.449, 1.679, 1.6], [3.937, 5.068, 8.668], [1.566, 8.303, 7.596], [1.985, 4.307, 0.096], [6.81, 6.286, 1.217], [3.796, 2.082, 2.888], [8.584, 9.542, 8.062], [6.891, 3.712, 3.457], [1.485, 5.606, 6.179], [1.052, 1.898, 4.921], [0.413, 4.632, 2.847], [3.753, 1.987, 10.457], [3.4, 9.948, 1.474]]}}, "run_times": ["melt and quench on the learned potential PET-MAD-S 1.6 (with VASP's single points, to correct its pressure), 6 runs (98 to 100 atoms): 2,348 to 4,567 s each on 16 vCPUs (AMD EPYC, Intel Xeon).", "r²SCAN+rVV10 relaxation in VASP, 6 runs (98 to 100 atoms): 972 to 3,948 s each on 16 vCPUs (AMD EPYC, Intel Xeon).", "r²SCAN response to a field in VASP, 4 runs (98 to 100 atoms): 2,151 to 4,231 s each on 16 vCPUs (AMD EPYC).", "r²SCAN+rVV10 force constants in VASP, 4 runs (98 to 100 atoms): 1,293 to 2,060 s each on 16 vCPUs (AMD EPYC, Intel Xeon).", "r²SCAN+rVV10 elastic constants in VASP, 6 runs (98 to 100 atoms): 2,435 to 7,978 s each on 16 vCPUs (AMD EPYC, Intel Xeon).", "HSE06 levels in VASP, 4 runs (98 to 100 atoms): 354 to 578 s each on 16 vCPUs (AMD EPYC, Intel Xeon).", "r²SCAN optical spectrum in VASP, 4 runs (98 to 100 atoms): 1,269 to 2,608 s each on 16 vCPUs (AMD EPYC, Intel Xeon).", "r²SCAN response to a field in VASP (again, by damped steps, as the Born charges had missed their sum rule) (100 atoms): 3,443 s on 16 vCPUs (Intel Xeon)."]}